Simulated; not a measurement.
{"formula": "K2NaIrH6", "space_group": "Fm-3m", "property": "refractive index and optical absorption", "method": {"name": "r²SCAN with spin–orbit coupling, by independent particles, with the shift that would give HSE06's gap without the coupling, and without excitons, local fields or phonons", "program": "dft", "known_error": "In our tests it missed 15 measured gaps of compounds of Tl, Pb or Bi by 0.4 eV on average, mostly too low, and eight refractive indices were 4% too high."}, "notes": ["Each transition is smeared by 0.1 eV, which limits how well an onset is placed.", "If this gap lies between the filled and the empty d levels of Ir, excitations within that shell can absorb light far below it.", "The onsets share the error of HSE06's gap. In our tests on nine compounds of Pd, Pt or Ir without moments, none an oxide, fluoride or chloride, HSE06 missed the measured gap by 0.3 eV on average, either way.", "The remaining notes are on the crystal's structure and ground state.", "The gap in r²SCAN is typically 20 to 30% too narrow, by our tests.", "With spin–orbit coupling a gap in r²SCAN is usually too narrow, so it needn't be nearer the real one than the gap without."], "structure": {"cell": {"a": 8.021}, "sites": [["K", "8c", 0.25, 0.25, 0.25], ["Na", "4a", 0, 0, 0], ["Ir", "4b", 0.5, 0.5, 0.5], ["H", "24e", 0.2903, 0, 0]], "relaxed_in": "r²SCAN", "starting_structure": "a calculated one from the Alexandria database"}, "values": {"refractive_index_at_long_wavelengths": 1.83, "electronic_permittivity": 3.34, "refractive_index_at_589_nm": 1.87, "abbe_number": 27, "onset_of_direct_absorption_at_1_per_μm_eV": 4.82, "onset_above_band_gap_eV": 1.26, "onset_of_direct_absorption_at_10_per_μm_eV": 5.27, "direct_absorption_at_589_nm_per_μm": 0, "efficiency_of_an_ideal_solar_cell_0.5_μm_thick_by_direct_absorption_percent": 0.0}, "ground_state": {"method": "r²SCAN", "program": "dft", "energy_above_hull_meV_per_atom": 4, "magnetic_order": "none"}, "notes_on_the_results": {"notes": ["Every transition is moved up by 0.96 eV, which without the coupling would make the least direct gap 3.89 eV, as in HSE06. The coupling narrows r²SCAN's least direct gap by 0.31 eV, to 2.62 eV, which the shift makes 3.58 eV. It narrows r²SCAN's band gap by 0.32 eV, and the same change turns the 3.89 eV in HSE06 into 3.56 eV.", "Direct absorption that is under 1 per μm, but can still matter in a thick piece, begins at the least direct gap of 3.58 eV.", "Up to 11 eV, the mean ε₂, smoothed by 0.1 eV, has peaks of 4.5 at 7.0 eV and 4.8 at 8.5 eV.", "Without the coupling, by the same functional and shift, absorption would reach 1 per μm at 5.03 eV, which is 1.14 eV above its band gap of 3.89 eV; the index at 589 nm would be 1.87; the Abbe number would be 27.4; a film's efficiency would be 0.0%."]}, "run_times": {"this_property": ["HSE06 single point (10 atoms, 4×4×4 k-mesh): 32 s on 16 vCPUs (Intel Xeon).", "r²SCAN+SOC single point with band energies (10 atoms, 4×4×4 k-mesh, with a search for the band edges over many further k-points): 4 s on 16 vCPUs (Intel Xeon).", "r²SCAN+SOC single point with independent-particle optics (10 atoms, 5×5×5 k-mesh, 30×30×30 k-mesh for the optics, 120 bands): 2.7 min on 16 vCPUs (Intel Xeon).", "r²SCAN single point with independent-particle optics (10 atoms, 5×5×5 k-mesh, 30×30×30 k-mesh for the optics, 60 bands): 27 s on 16 vCPUs (Intel Xeon).", "r²SCAN single point with independent-particle optics (10 atoms, 5×5×5 k-mesh, 60 bands, k·p interpolation between the k-points): 9 s on 4 vCPUs (AMD EPYC).", "Together these used 61 vCPU-minutes."]}}